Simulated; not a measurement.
{"formula": "VCrNiPt", "space_group": "Pmmm", "property": "plasma frequency and Fermi velocity", "method": {"name": "r²SCAN", "program": "The DFT code and BoltzTraP2 26.3.1", "known_error": "In our tests on 28 metals, its plasma frequencies missed the measured ones by 13% in the median and were mostly too high, most of all in the magnets Fe and FeSn, at 1.7 and 2.6 times the measured."}, "notes": ["BoltzTraP2 interpolated the bands from 629 irreducible k-points. The sums over the Fermi surface are at 300 K, without spin–orbit coupling. The plasma frequency is Drude's, unscreened. All electrons are taken to have one mean free path λ, which isn't calculated. Correlations that make electrons heavier are left out.", "These are the figures of the magnetic order that is given, and can change much with that order.", "The remaining notes are on the crystal's structure and ground state.", "r²SCAN puts the magnetic metals Cr, Fe and Co too low in energy beside many of their compounds, so one that has been made can seem unstable, most of all where that element is among its competing phases.", "r²SCAN can give a metal moments that are too large, or that the real one lacks, and can choose the wrong order."], "values": {"plasma_frequency_eV": 4.47, "rms_fermi_velocity_1e5_m_per_s": 3.7, "resistivity_times_mean_free_path_1e-16_ohm_m2": 9.92, "lowest_plasma_frequency_eV": 3.91, "highest_plasma_frequency_eV": 5.31, "resistivity_times_mean_free_path_along_best_axis_1e-16_ohm_m2": 7.1, "resistivity_times_mean_free_path_along_worst_axis_1e-16_ohm_m2": 13.2, "spin_polarisation_of_current_percent": -19}, "structure": {"cell": {"a": 3.687, "b": 3.721, "c": 3.801}, "sites": [["V", "1a", 0, 0, 0], ["Cr", "1f", 0.5, 0.5, 0], ["Ni", "1g", 0, 0.5, 0.5], ["Pt", "1d", 0.5, 0, 0.5]], "relaxed_in": "r²SCAN", "starting_structure": "a calculated one from the Alexandria database"}, "ground_state": {"method": "r²SCAN", "program": "dft", "energy_above_hull_meV_per_atom": 52, "magnetic_order": "ferrimagnetic"}, "notes_on_the_results": {"notes": ["The plasma frequency is 5.31 eV along c, 4.06 along a and 3.91 along b, with a root mean square of 4.47.", "The resistivity times λ is 7.10 × 10⁻¹⁶ Ω m² along c, 11.6 along a and 13.2 along b, with a harmonic mean of 9.92.", "The mean plasma frequency is 2.85 eV for the majority spin and 3.45 eV for the minority spin, which add in squares. In these sums the two spins have 0.37 and 0.36 states per eV and atom, with root-mean-square velocities of 3.30 and 4.08 × 10⁵ m/s. With one relaxation time, the current's spin polarisation is 19%, in favour of the minority spin."]}, "run_times": {"this_property": ["r²SCAN single point with band energies, 3 runs (4 atoms, 4,056 k-points, spin-polarised): from 16 s (bands at 225 k-points) to 18 s (bands at 629 k-points) on 16 vCPUs (AMD EPYC), summing to 50 s.", "BoltzTraP2, band interpolation and Boltzmann transport, 2 runs (4 atoms): 11 s (12 bands, 225 irreducible k-points) and 11 s (13 bands, 629 irreducible k-points) on 4 vCPUs (AMD EPYC).", "Together these used 15 vCPU-minutes."]}}